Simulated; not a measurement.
{"formula": "BaPTe3", "space_group": "P2_1/c", "property": "Bader charges", "method": {"name": "r²SCAN+rVV10, with Bader's analysis of the density", "program": "our DFT code", "known_error": "In our tests on over 100 crystals, our DFT code's and VASP's mean charges of an element differed by 0.01 e in the median, and by about 0.3 e at most, in perchlorates, where our DFT code's match a calculation with all the electrons."}, "notes": ["A Bader charge is not an oxidation state: in a salt it's usually smaller, and in an alloy it also counts how the atoms share the space.", "Our own script averages the atoms' charges, and gives any maximum of the density on a bond between two like atoms of a non-metal or metalloid to those atoms.", "The values leave out spin–orbit coupling.", "The remaining notes are on the crystal's structure and ground state.", "The gap in r²SCAN+rVV10 is typically 20 to 30% too narrow, by our tests."], "values": {"mean_charges_e": {"Ba": 1.43, "P": -0.18, "Te": -0.42}, "mean_basin_volumes_Å3": {"Ba": 29.1, "P": 19.0, "Te": 42.3}}, "structure": {"cell": {"a": 7.745, "b": 8.346, "c": 13.169, "beta": 124.66}, "sites": [["Ba", "4e", 0.2212, 0.0903, 0.2531], ["P", "4e", 0.1023, 0.6046, 0.0579], ["Te", "4e", 0.1449, 0.1991, 0.9597], ["Te", "4e", 0.2718, 0.7159, 0.9617], ["Te", "4e", 0.3493, 0.5023, 0.2667]], "relaxed_in": "r²SCAN+rVV10", "starting_structure": "a calculated one from the Alexandria database"}, "ground_state": {"method": "r²SCAN+rVV10", "program": "our DFT code", "energy_above_hull_meV_per_atom": 16, "magnetic_order": "none"}, "run_times": {"this_property": ["Our DFT code, r²SCAN+rVV10 single point with Bader charges (20 atoms, 60 k-points): 28 s on 16 vCPUs (AMD EPYC)."]}}